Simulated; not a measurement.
{"formula": "Sr2Pt4Sn3Sb", "space_group": "P-4m2", "property": "orbital make-up of the electronic states", "method": {"name": "r²SCAN, with Löwdin's projections of the states", "program": "our DFT code", "known_error": "In our tests on 61 crystals, our DFT code and VASP agreed within 0.05 eV on a centre and 1 point on a share nine times in ten, but another choice of orbitals often changes a share by 10 to 60% of itself, and typically moves a centre by 0.1 eV, or by 0.3 for an early metal's d and 0.7 for a metal's p."}, "notes": ["Our DFT code projects the states on free atoms' orbitals, made orthogonal by Löwdin's method, and our own script averages over energy, so counts and shares are approximate.", "A shell's centre is the mean energy of the middle 80% of its filled states, over all its element's atoms, and its marks are the means around their 10% and 90% points. Its count includes its share of the bonds, so a formally empty shell has one too.", "Energies are from the Fermi level, and states are counted down to −12 eV, or −17 for Sn 5s, Sn 5p, Sb 5s and Sb 5p. A shell may have gaps between its marks, so its centre is a mean and needn't be a level. Weight in a distant band can pull a mark far out, and the centre too.", "Densities of states are of both spins, and are converged to about 5%, except beside narrow peaks and in dips. Those at the Fermi level are averaged over about 0.1 eV, so beside a steep edge they take in its tail.", "The rest of the states lies in shells that aren't named, such as most elements' outer s, or in no orbital, as between the atoms. Most metals' empty p shells aren't projected on, so their neighbours' counts and shares take in part of that weight.", "The empty d shell of Sr is projected on for the shares, and not for the counts.", "The d shell of Sr is wide enough to take in part of the neighbours' states, so its weight at the Fermi level can be too high.", "These states are calculated without spin–orbit coupling, which would split Pt 5d, Sb 5p and Sn 5p."], "values": {"filled_shells": {"Pt 5d": {"electrons_per_atom": 9.2, "centre_eV": -3.49, "lower_mark_eV": -5.1, "upper_mark_eV": -1.9}, "Sn 5s": {"electrons_per_atom": 1.5, "centre_eV": -7.79, "lower_mark_eV": -9.5, "upper_mark_eV": -1.9}, "Sn 5p": {"electrons_per_atom": 2.9, "centre_eV": -3.39, "lower_mark_eV": -5.9, "upper_mark_eV": -0.5}, "Sb 5s": {"electrons_per_atom": 1.7, "centre_eV": -10.02, "lower_mark_eV": -11.6, "upper_mark_eV": -3.3}, "Sb 5p": {"electrons_per_atom": 3.5, "centre_eV": -3.9, "lower_mark_eV": -7.0, "upper_mark_eV": -0.8}}, "states_at_the_fermi_level_per_eV_per_atom": 0.44, "mean_states_per_eV_per_atom_in_ranges_from_the_fermi_level": {"−1.5 to 0 eV": 0.47, "−0.3 to 0 eV": 0.42, "0 to 0.3 eV": 0.41, "0 to 1.5 eV": 0.38}, "shares_at_the_fermi_level_percent": {"Sn 5p": 35, "Pt 5d": 27, "Sr 4d": 18, "Sb 5p": 6, "Sn 5s": 5, "Sb 5s": 1, "the rest": 9}, "states_at_the_fermi_level_per_eV_per_atom_of_its_element": {"Sr 4d": 0.39, "Pt 5d": 0.29, "Sn 5s": 0.068, "Sn 5p": 0.51, "Sb 5s": 0.062, "Sb 5p": 0.28}}, "structure": {"cell": {"a": 4.719, "c": 10.474}, "sites": [["Sr", "2g", 0, 0.5, 0.2448], ["Pt", "1a", 0, 0, 0], ["Pt", "1b", 0.5, 0.5, 0], ["Pt", "2g", 0, 0.5, 0.6245], ["Sn", "1c", 0.5, 0.5, 0.5], ["Sn", "2g", 0, 0.5, 0.8786], ["Sb", "1d", 0, 0, 0.5]], "relaxed_in": "r²SCAN", "starting_structure": "a calculated one from the Alexandria database"}, "ground_state": {"method": "r²SCAN", "program": "our DFT code", "energy_above_hull_meV_per_atom": 37, "magnetic_order": "none"}, "notes_on_the_results": {"notes": ["Within 1.5 eV of the Fermi level the density of states, per eV and atom and averaged over about 0.1 eV, is highest (0.59) at −1.00 eV. Within 1.5 eV of the Fermi level it is lowest (0.25) at +1.35 eV."]}, "run_times": {"this_property": ["Our DFT code, r²SCAN single point with density of states, 2 runs (10 atoms, 256 k-points, 1,372-point k-mesh for the density of states): 41 to 49 s each on 16 vCPUs (AMD EPYC).", "Of these, the runs added for the analysis of the shells (methods run: r²SCAN) used 11 vCPU-minutes.", "Of these, the runs added for the analysis of the Fermi level (methods run: r²SCAN) used 13 vCPU-minutes.", "A calculation may also rest on runs that weren't added for it."]}}